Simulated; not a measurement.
{"formula": "CaCO3", "space_group": "P-1", "property": "orbital make-up of the electronic states", "method": {"name": "r²SCAN, with Löwdin's projections of the states", "program": "our DFT code", "known_error": "In our tests on 61 crystals, our DFT code and VASP agreed within 0.05 eV on a centre and 1 point on a share nine times in ten, but another choice of orbitals often changes a share by 10 to 60% of itself, and typically moves a centre by 0.1 eV, or by 0.3 for an early metal's d and 0.7 for a metal's p."}, "notes": ["Our DFT code projects the states on free atoms' orbitals, made orthogonal by Löwdin's method, and our own script averages over energy, so counts and shares are approximate.", "A shell's centre is the mean energy of the middle 80% of its filled states, over all its element's atoms, and its marks are the means around their 10% and 90% points. Its count includes its share of the bonds, so a formally empty shell has one too.", "What a shell has below the lowest energy that is counted, as in the 2s bands of N, O and F, is left out, so its count can be short.", "Energies are from the valence-band top, and states are counted down to −12 eV. A shell may have gaps between its marks, so its centre is a mean and needn't be a level. Weight in a distant band can pull a mark far out, and the centre too.", "The shares of the highest filled and the lowest empty state are means over any states that are degenerate with them. Those within 0.3 eV can differ, since a flatter band nearby can outweigh that state.", "The rest of the states lies in shells that aren't named, such as most elements' outer s, or in no orbital, as between the atoms. Most metals' empty p shells aren't projected on, so their neighbours' counts and shares take in part of that weight.", "The empty d shell of Ca is projected on for the shares, and not for the counts.", "The d shell of Ca is wide enough to take in part of the neighbours' states, so its weight in the filled states can be too high.", "The remaining notes are on the crystal's structure and ground state.", "The gap in r²SCAN is typically 20 to 30% too narrow, by our tests."], "values": {"filled_shells": {"C 2p": {"electrons_per_atom": 1.4, "centre_eV": -5.93, "lower_mark_eV": -6.5, "upper_mark_eV": -5.3}, "O 2p": {"electrons_per_atom": 4.9, "centre_eV": -3.06, "lower_mark_eV": -6.9, "upper_mark_eV": -0.6}}, "shares_within_0.3_eV_of_the_valence_band_top_percent": {"O 2p": 97, "Ca 3d": 2, "the rest": 1}, "shares_within_0.3_eV_of_the_conduction_band_bottom_percent": {"C 2p": 43, "Ca 3d": 27, "O 2p": 24, "the rest": 6}, "shares_of_the_highest_filled_state_percent": {"O 2p": 98, "Ca 3d": 1, "the rest": 1}, "shares_of_the_lowest_empty_state_percent": {"C 2p": 40, "Ca 3d": 31, "O 2p": 20, "the rest": 9}}, "structure": {"cell": {"a": 6.211, "b": 6.416, "c": 6.429, "alpha": 94.12, "beta": 105.74, "gamma": 106.44}, "sites": [["Ca", "2i", 0.0409, 0.2642, 0.3273], ["Ca", "2i", 0.4521, 0.8081, 0.222], ["C", "2i", 0.0105, 0.2408, 0.7767], ["C", "2i", 0.4795, 0.2691, 0.2649], ["O", "2i", 0.0431, 0.7717, 0.0467], ["O", "2i", 0.0837, 0.6494, 0.3629], ["O", "2i", 0.1422, 0.1372, 0.7227], ["O", "2i", 0.3802, 0.1372, 0.3802], ["O", "2i", 0.389, 0.7958, 0.8329], ["O", "2i", 0.438, 0.45, 0.2477]], "relaxed_in": "r²SCAN", "starting_structure": "a calculated one from the Materials Project"}, "ground_state": {"method": "r²SCAN", "program": "our DFT code", "energy_above_hull_meV_per_atom": 0, "magnetic_order": "none"}, "run_times": {"this_property": ["Our DFT code, r²SCAN single point with density of states, 2 runs (20 atoms, 80 k-points, 810-point k-mesh for the density of states): 43 to 61 s each on 16 vCPUs (AMD EPYC).", "Of these, the runs added for the analysis of the shells (methods run: r²SCAN) used 11 vCPU-minutes.", "Of these, the runs added for the analysis of the band edges (methods run: r²SCAN) used 16 vCPU-minutes.", "A calculation may also rest on runs that weren't added for it."]}}